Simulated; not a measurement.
{"formula": "K2UBr4Cl2", "space_group": "C2/m", "property": "relaxed structure and formation energy", "method": {"name": "r²SCAN+U (U = 1 eV on uranium)", "program": "dft", "known_error": "On oxides and halides of Ce and uranium in our tests, it missed measured formation enthalpies by 0.04 eV per atom on average."}, "notes": ["A learned potential took the relaxation's first steps, and DFT finished it. No distortion of lower symmetry was looked for, except any that an order of spins or orbitals brings, so the crystal may be unstable against one.", "The values with spin–orbit coupling rest on a further run, with no atom moved and the spins started along c. All the others leave it out.", "The hull is built from a list of measured and predicted phases of these elements, in the same method. Most of those were relaxed by a learned potential and then loosely by DFT, which in a few left the potential's cell as it was.", "The energies of the metals with a U, and of O₂, F₂ and Cl₂, each have a shift that is fitted to measured formation enthalpies.", "The formation energy is relative to bcc K, uranium's fitted energy, solid Br₂ and Cl₂'s fitted energy.", "Our list of phases has no other structure of this formula, so none was compared.", "The moments on uranium are the spins alone, without the orbital moment, which opposes the spin and is usually as large or larger. The real moments on uranium, and their order, may be quite different, or they may vanish.", "Uranium has no stable isotope, so this crystal is radioactive.", "The formation energy isn't corrected for spin–orbit coupling.", "In our tests on UO₂, CeO₂ and CeF₃, the gap in r²SCAN+U was about 1 to 3 eV too narrow (against the measured gaps in Chen and Kaltsoyannis, J. Phys. Chem. C 126, 11426, 2022; Lukens et al., Chemical Science, 2023; and Itoh et al., Journal of Luminescence, 2009).", "With spin–orbit coupling a gap in r²SCAN+U is usually too narrow, so it needn't be nearer the real one than the gap without.", "r²SCAN+U can choose the wrong magnetic order, or give one to a crystal that really has none."], "caution": "Some of these results are doubtful; see the notes after them.", "structure": {"cell": {"a": 12.861, "b": 7.704, "c": 7.764, "beta": 124.96}, "sites": [["K", "4i", 0.2395, 0, 0.7324], ["U", "2a", 0, 0, 0], ["Br", "8j", 0.0504, 0.2518, 0.2983], ["Cl", "4i", 0.2393, 0, 0.1397]], "relaxed_in": "r²SCAN+U (U = 1 eV on uranium)", "before_relaxation": {"source": "a calculated one from the Alexandria database", "space_group": "C2/m", "cell": {"a": 13.285, "b": 7.89, "c": 7.818, "beta": 123.53}, "sites": [["K", "4i", 0.2411, 0, 0.7199], ["U", "2a", 0, 0, 0], ["Br", "8j", 0.0551, 0.2472, 0.2968], ["Cl", "4i", 0.2247, 0, 0.1105]]}}, "values": {"formation_energy_eV_per_atom": -1.945, "energy_above_hull_meV_per_atom": 16, "band_gap_eV": 1.77, "gap_is_direct": false, "least_direct_gap_eV": 1.81, "density_g_per_cm3": 3.72, "volume_Å3_per_atom": 35.03, "magnetic_order": "ferromagnetic", "kind_of_order_is_decided_in_this_method": false, "net_moment_μB_per_formula_unit": 2.0, "band_gap_with_spin_orbit_eV": 1.6, "dimensions_of_bonding": 3, "is_polar": false, "nearest_neighbours_Å": {"U–Cl": 2.61, "U–Br": 2.8, "K–Cl": 3.16}, "neighbours": {"K": "3 Cl (1 at 3.16 and 2 at 3.95 Å) and 6 Br (2 at 3.41, 2 at 3.43 and 2 at 4.09 Å) [2 more Br at 4.34 Å]", "U": "2 Cl at 2.61 Å and 4 Br at 2.80 Å [UCl₂Br₄ octahedron]", "Br": "1 U at 2.80 Å and 3 K (1 at 3.41, 1 at 3.43 and 1 at 4.09 Å)", "Cl": "1 U at 2.61 Å and 3 K (1 at 3.16 and 2 at 3.95 Å)"}, "lowest_mixture_of_other_formulas": [{"formula": "K2UBr6", "space_group": "P2_1/c", "share_of_atoms": 0.667, "formation_energy_eV_per_atom": -1.836, "structure_is_from": "Alexandria"}, {"formula": "K2UCl6", "space_group": "P2_1/c", "share_of_atoms": 0.333, "formation_energy_eV_per_atom": -2.212, "structure_is_from": "Alexandria"}], "energy_above_that_mixture_meV_per_atom": 16}, "notes_on_the_results": {"notes": ["The magnetic order is undecided, since the lowest states are too close to rank with confidence. The spins lie 7.5 Å or more apart and hardly couple, so they would be paramagnetic at all but the lowest temperatures.", "The gap depends on the order: in r²SCAN+U and on the same k-points, another state, with opposed spins and no net moment, has a gap that is 0.06 eV wider.", "Occupations of the f shells' natural orbitals, out of 1 for each spin, with U = 1 eV on uranium: U, majority 1.00 × 2, 0.16, 0.15, 0.07, 0.04 × 2 and minority 0.09 × 2, 0.08, 0.04 × 2, 0.03, 0.00. These 5f orbitals are found without spin–orbit coupling, which would mix them, so the real states are combinations of them.", "The electrons with a U may settle in several states, and this is the lowest that a search found in this cell.", "The band gap is indirect, from the zone-boundary point k = (0, 0, 0.5) to the zone-boundary point k = (1, 0, −0.5). Both edges of the gap belong to the majority spin. The least direct gap within one spin lies at the zone-boundary point k = (1, 0, −0.5). Here k is in the reciprocal axes of the conventional cell."]}, "run_times": {"relaxation_and_ground_state": ["The learned potential PET-OMat, first guess at the structure, which DFT may not use (9 atoms): 13 s on 4 vCPUs (AMD EPYC).", "r²SCAN+U single point, 13 runs: from 21 s (9 atoms, 3×3×3 k-mesh, light settings) to 83 s (18 atoms, 18 k-points, spin-polarised, light settings) on 4 vCPUs (Intel Xeon), summing to 8.5 min.", "r²SCAN+U single point (18 atoms, 24 k-points, spin-polarised, light settings): 28 s on 16 vCPUs (AMD EPYC).", "r²SCAN+U search for the lowest filling of the orbitals, 2 runs (9 atoms, 2×2×2 k-mesh, spin-polarised, light settings): 38 to 93 s each on 4 vCPUs (Intel Xeon).", "r²SCAN+U relaxation, 4 runs (spin-polarised): from 27 s (9 atoms, 5×5×5 k-mesh, 2 steps) to 1.9 min (18 atoms, 64 k-points, 2 steps) on 16 vCPUs, summing to 4.4 min.", "r²SCAN+U single point with band energies, 3 runs (9 atoms, 128 k-points, spin-polarised): from 22 s (bands at 30 k-points) to 39 s (bands at 77 k-points) on 16 vCPUs (Intel Xeon), summing to 94 s.", "r²SCAN+U single point with band energies (9 atoms, 24 k-points, bands at 18 k-points, spin-polarised): 66 s on 4 vCPUs (Intel Xeon).", "r²SCAN+U+SOC single point with band energies, 2 runs (9 atoms, 24 k-points): 62 s (bands at 18 k-points) and 2.5 min (with a search for the band edges over many further k-points) on 16 vCPUs.", "Together these used 3.5 vCPU-hours."]}}